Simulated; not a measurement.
{"formula": "Cs9GaO4", "space_group": "I4/mcm", "property": "relaxed structure and formation energy", "method": {"name": "r²SCAN+rVV10", "program": "dft", "known_error": "On compounds with a large volume per atom in our tests, it missed measured formation enthalpies by 0.06 eV per atom and volumes by 1.7% on average. Its competing phases and elements may have used any of our builds. Put on one zero, their energies agreed within 0.13 meV per atom in nine of ten, but about one magnetic run in fifty ended in another state."}, "notes": ["A learned potential took the relaxation's first steps, and DFT finished it. No distortion of lower symmetry was looked for, except any that an order of spins or orbitals brings, so the crystal may be unstable against one.", "A label such as Cs1 counts that element's sites, in the structure's order.", "The formation energy is relative to bcc Cs, α-Ga and O₂ molecules.", "Our list of phases has no other structure of this formula, so none was compared.", "r²SCAN+rVV10 can choose the wrong magnetic order, or give one to a crystal that really has none."], "values": {"formation_energy_eV_per_atom": -1.199, "energy_above_hull_meV_per_atom": 0, "cohesive_energy_eV_per_atom": 2.73, "band_gap_eV": 0.05, "gap_is_direct": false, "least_direct_gap_eV": 0.23, "density_g_per_cm3": 2.96, "volume_Å3_per_atom": 53.21, "magnetic_order": "antiferromagnetic", "kind_of_order_is_decided_in_this_method": true, "net_moment_μB_per_formula_unit": 0.0, "dimensions_of_bonding": 3, "is_polar": false, "nearest_neighbours_Å": {"Ga–O": 1.88, "Cs–O": 2.86, "Cs–Cs": 4.02}, "neighbours": {"Cs1": "8 Cs at 5.28 Å", "Cs2": "4 O at 3.06 Å [CsO₄, all to one side, with angles of 59, 81 and 109°]", "Cs3": "2 O at 2.86 Å (88° apart)", "Cs4": "2 O at 2.87 Å (65° apart), 1 Ga at 3.48 Å and 8 Cs (4 at 4.02 to 4.11 and 4 at 4.93 to 5.28 Å)", "Ga": "4 O at 1.88 Å [GaO₄ tetrahedron]", "O": "1 Ga at 1.88 Å and 5 Cs (1 at 2.86, 2 at 2.87 and 2 at 3.06 Å) [OGaCs₅ octahedron, angles 71 to 119°]"}, "shortest_distances_of_other_pairs_Å": {"Cs–Cs": 3.54}, "lowest_mixture_of_other_formulas": [{"formula": "Cs3GaO3", "space_group": "P2_1/c", "share_of_atoms": 0.5, "formation_energy_eV_per_atom": -1.778, "structure_is_from": "the Materials Project"}, {"formula": "Cs7O", "space_group": "P-6m2", "share_of_atoms": 0.4, "formation_energy_eV_per_atom": -0.471, "structure_is_from": "the Materials Project"}, {"formula": "Cs11O3", "space_group": "P2_1/c", "share_of_atoms": 0.1, "formation_energy_eV_per_atom": -0.8, "structure_is_from": "the Materials Project"}], "energy_above_that_mixture_meV_per_atom": -41}, "structure": {"cell": {"a": 15.518, "c": 12.375}, "sites": [["Cs", "4c", 0, 0, 0], ["Cs", "8h", 0.0807, 0.5807, 0], ["Cs", "8h", 0.3369, 0.8369, 0], ["Cs", "16j", 0.2755, 0, 0.25], ["Ga", "4b", 0, 0.5, 0.25], ["O", "16l", 0.0691, 0.5691, 0.34]], "relaxed_in": "r²SCAN+rVV10", "before_relaxation": {"source": "a calculated one from the Open Quantum Materials Database", "space_group": "I4/mcm", "cell": {"a": 15.098, "c": 12.608}, "sites": [["Cs", "4c", 0, 0, 0], ["Cs", "8h", 0.084, 0.584, 0], ["Cs", "8h", 0.3312, 0.8312, 0], ["Cs", "16j", 0.268, 0, 0.25], ["Ga", "4b", 0, 0.5, 0.25], ["O", "16l", 0.0717, 0.5717, 0.3408]]}}, "notes_on_the_results": {"notes": ["The hull is built from a list of measured and predicted phases of these elements, in the same method. Most of those were relaxed by a learned potential and then loosely by DFT, which in a few left the potential's cell as it was. Unlike the crystal, the competing phases and elements weren't searched for opposed orders of spins that no one atom holds, which could lower some of them.", "The relaxed crystal is itself among the listed phases, one built by analogy with a form of Cs₉AlO₄.", "Each spin is spread over several atoms or lies between them. The spin density's absolute value adds up to 1.85 μB per formula unit, and the moments within atomic spheres, without their signs, to 0.02. The state that counts as parallel spins has a net moment of 0.89 μB per formula unit, though part of that state's own spin density is opposed, so that its absolute value adds up to 1.36. DFT often gives a metal weak moments that the real one lacks, so this one's may not be real.", "The band gap is indirect, from Γ to the zone-boundary point k = (1, 0, 0). The least direct gap lies at the zone-boundary point k = (0.5, 0.5, 0). Here k is in the reciprocal axes of the conventional cell."]}, "run_times": {"relaxation_and_ground_state": ["The learned potential PET-MAD, first guess at the structure, which DFT may not use (28 atoms): 11 s on 4 vCPUs (AMD EPYC).", "r²SCAN+rVV10 single point, 11 runs: from 13 s (28 atoms, 3×3×3 k-mesh, light settings) to 9.9 min (28 atoms, 4×4×4 k-mesh, spin-polarised) on 16 vCPUs, summing to 36 min.", "r²SCAN+rVV10 single point, 7 runs (28 atoms, spin-polarised): from 4.9 min to 22 min (both of those: 3×3×3 k-mesh, light settings) on 4 vCPUs (Intel Xeon), summing to 61 min.", "r²SCAN+rVV10 relaxation, 5 runs (28 atoms): from 45 s (4×4×4 k-mesh, 4 steps) to 8.1 min (4×4×4 k-mesh, spin-polarised, 4 steps) on 16 vCPUs, summing to 12 min.", "r²SCAN+rVV10 single point with band energies, 2 runs (28 atoms, 4×4×4 k-mesh, spin-polarised): 79 s (bands at 26 k-points) and 3.9 min (bands at 52 k-points) on 16 vCPUs.", "Together these used 18 vCPU-hours."]}}